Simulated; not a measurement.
{"title": "SiH₄(g) → SiH₃* + H*, at two top atoms that face each other across a trough (bare Si and bare Si) on otherwise H-covered Si(110)", "sort": "dissociative adsorption", "process": "epitaxy on Si from the vapour, or its doping, pretreatment or contamination", "equation": "SiH₄(g) → SiH₃* + H*", "surface": "H-covered Si(110): unreconstructed. Each dangling bond bears H, except at the reacting site. The site is two top atoms that face each other across a trough (Si and Si), which are bare. What it costs to uncover a site isn't counted. In the equation, * marks a group on the surface.", "molecules": ["silane"], "series": [{"series": "dissociative adsorption, as the site changes (reaction: SiH₄(g) → SiH₃* + H*; crystal: Si; face: (110); cover of the other sites: H)", "what_changes": "the site", "here": "at two top atoms that face each other across a trough (bare Si and bare Si)"}, {"series": "dissociative adsorption, as the reaction changes (crystal: Si; face: (110); cover of the other sites: H; at two top atoms that face each other across a trough (bare Si and bare Si))", "what_changes": "the reaction", "here": "SiH₄(g) → SiH₃* + H*"}], "method": {"slab": "The slab has 5 atomic layers, and was built at the bulk's r²SCAN+rVV10 lattice constants. Its lowest layer is held, as is the underside's ending of H. The top's reconstruction and cover were chosen, and weren't tested against others. For this record DFT relaxed all but the 24 held atoms of the slab's 82 (Si₆₀H₂₂), in a periodic cell of 11.53 by 10.87 Å at 90° (1.25 nm²) that is 25 Å high.", "dft": "Plane-wave PAW DFT in our DFT code, with a cutoff of 510 eV (around which the plane waves fade out), a 2×2 mesh of k-points shifted from Γ by 0.5 and 0.5 of a step, Gaussian smearing of 0.02 eV and a dipole correction. Each gas is one molecule in a box, at the same cutoff. Structures were converged on r²SCAN+rVV10's own forces, to 0.03 eV/Å unless a doubt says otherwise, by our optimiser, in which a learned potential only chooses the next point. Each energy is then a single point with a search for lower electronic states, magnetic ones included. The values in HSE06-D3(BJ), rev-vdW-DF2 and RPBE are such single points on r²SCAN+rVV10's structures, and not those methods' own minima or saddles. RPBE has no dispersion term, so can put a state that dispersion binds, as it does a large adsorbed molecule, far too high.", "search": "Paths were searched with the potential PET-MAD (PET-MAD-S 1.6, learned from r²SCAN without spin), with D3(BJ) added. From 2 choices of reacting atoms it relaxed 80 poses with the bonds half made, tried to climb from 2 of them to saddles, and drove the bonds from 10 other starts, and found 10 paths, repeats included. One of the lowest paths was then tried in DFT. Each saddle has a negative curvature in DFT, and was followed down on both sides. A lower path, or another reaction altogether, may exist. Any barrier between the gas and the path's start wasn't searched for in DFT.", "zero_point_terms": "They are harmonic, from the vibrations of 17 atoms at and around the reacting bonds, with all the others held. Each is for r²SCAN+rVV10's own states, and needn't suit a method whose value is between others."}, "known_errors": ["This sort of step missed our check against measurements. Against 3 measured activation energies of hydrides' and HCl's sticking on Si(001) and Ge(001), with zero-point terms added and the lowest of our mechanisms for each, r²SCAN+rVV10 was off by 0.33 eV on average (98% of their mean size), and too low in each. On the same structures the error was 0.26 eV (77%) in HSE06-D3(BJ), 0.21 eV (62%) in rev-vdW-DF2, 0.19 eV (57%) in RPBE. An apparent activation energy of sticking is only a rough measure of the saddle's energy from the gas.", "In 94 random steps of this kind, a second search with two to four times the tries found a path more than 0.1 eV lower, or one with no barrier, in 6, where barriers averaged 1.0 eV. Six slower ones hadn't ended, and neither search can find a mechanism that wasn't among its routes.", "On our structures, mostly of non-metals, VASP's single points repeated 133 of r²SCAN+rVV10's barriers to 0.008 eV on average (1% of their mean size), and 159 reaction energies to 0.012 eV (1%). A finer k-mesh moved such values by under 0.01 eV on average (under 1%), and by 0.17 eV at most.", "Energies are electronic ones, extrapolated to no smearing, with no zero-point, thermal or entropy terms and no spin–orbit coupling. They hold for this slab and coverage, and the slab's size wasn't varied for this case."], "doubts": ["Some of these results are doubtful; see the notes after them."], "reacting_bonds": {"site_and_mechanism": "SiH₃ goes to a surface Si atom and H to the other", "bonds_to_form": ["Si83–Si8", "H84–Si5"], "bonds_to_break": ["Si83–H84"]}, "outcome": "One saddle was found on the path.", "values": [{"quantity": "barrier", "definition": "The energy of the saddle less that of the path's start.", "eV": {"r²SCAN+rVV10": 0.15, "HSE06-D3(BJ)": 0.12, "rev-vdW-DF2": 0.05, "RPBE": 0.27}, "agreement": "The slab's 3 methods with dispersion span 0.10 eV, or 67% of r²SCAN+rVV10's value.", "zero_point_term_to_add_eV": {"r²SCAN+rVV10": -0.05}}, {"quantity": "saddle's energy from the gas", "definition": "The energy of the saddle less that of the reactants apart. It's negative where the saddle lies below the gas's level.", "eV": {"r²SCAN+rVV10": -0.02, "HSE06-D3(BJ)": -0.16, "rev-vdW-DF2": -0.13, "RPBE": 0.36}, "agreement": "The slab's 3 methods with dispersion agree on the sign, and span 0.14 eV.", "zero_point_term_to_add_eV": {"r²SCAN+rVV10": -0.03}}, {"quantity": "reverse barrier", "definition": "The energy of the saddle less that of the path's end.", "eV": {"r²SCAN+rVV10": 2.33, "HSE06-D3(BJ)": 2.35, "rev-vdW-DF2": 2.21, "RPBE": 2.21}, "agreement": "The slab's 3 methods with dispersion span 0.14 eV, or 6% of r²SCAN+rVV10's value.", "zero_point_term_to_add_eV": {"r²SCAN+rVV10": -0.1}}, {"quantity": "largest rise", "definition": "Each method's own largest rise from one state to a later one, between the reactants and the products, among the states that it calculated. In r²SCAN+rVV10 it's from the path's start to the saddle.", "eV": {"r²SCAN+rVV10": 0.15, "HSE06-D3(BJ)": 0.12, "rev-vdW-DF2": 0.05, "RPBE": 0.36}, "agreement": "The slab's 3 methods with dispersion span 0.10 eV, or 67% of r²SCAN+rVV10's value.", "zero_point_term_to_add_eV": {"r²SCAN+rVV10": -0.05}}, {"quantity": "adsorption energy", "definition": "The energy of the path's start less that of the reactants apart. It's negative where the gas binds, before it reacts. Only places near the reacting sites were searched.", "eV": {"r²SCAN+rVV10": -0.18, "HSE06-D3(BJ)": -0.28, "rev-vdW-DF2": -0.18, "RPBE": 0.1}, "agreement": "The slab's 3 methods with dispersion agree on the sign, and span 0.10 eV, or 56% of r²SCAN+rVV10's value. RPBE, without dispersion, has the opposite sign to r²SCAN+rVV10.", "zero_point_term_to_add_eV": {"r²SCAN+rVV10": 0.02}}, {"quantity": "reaction energy", "definition": "The energy of the path's end less that of the reactants apart. It's negative where the step releases energy. The product is the minimum in which this path ends, and may not be the lowest.", "eV": {"r²SCAN+rVV10": -2.36, "HSE06-D3(BJ)": -2.51, "rev-vdW-DF2": -2.34, "RPBE": -1.84}, "agreement": "The slab's 3 methods with dispersion agree on the sign, and span 0.17 eV, or 7% of r²SCAN+rVV10's value. RPBE, without dispersion, has the same sign as r²SCAN+rVV10.", "zero_point_term_to_add_eV": {"r²SCAN+rVV10": 0.06}}], "rate_constants": {"about": "log₁₀ of rates in s⁻¹ over one saddle at one site, by harmonic transition-state theory. Each takes its method's energies, and r²SCAN+rVV10's quantum vibrations of the atoms that the zero-point terms cover, with those under 50 cm⁻¹ raised to that. The spread is that of the methods with dispersion. It isn't the whole error, since tunnelling, other paths, anharmonic motion and the other atoms' entropy are left out. None is given where a barrier is too low for the theory, or from a molecule that the method binds by under 3kT. They haven't been checked against measurements, and aren't rates of growth or etching.", "tables": [{"of": "From the gas over the saddle. It's for a free site and an ideal gas at 1 Torr, and holds while adsorbed molecules mostly desorb again. None is given where they would mostly fill the site.", "rates": [{"celsius": 400, "log10_per_second": {"r²SCAN+rVV10": 3.6, "HSE06-D3(BJ)": 4.7, "rev-vdW-DF2": 4.4, "RPBE": 0.7}, "spread_in_decades": 1.1}, {"celsius": 600, "log10_per_second": {"r²SCAN+rVV10": 3.7, "HSE06-D3(BJ)": 4.5, "rev-vdW-DF2": 4.3, "RPBE": 1.5}, "spread_in_decades": 0.8}, {"celsius": 800, "log10_per_second": {"r²SCAN+rVV10": 3.8, "HSE06-D3(BJ)": 4.5, "rev-vdW-DF2": 4.3, "RPBE": 2.0}, "spread_in_decades": 0.7}, {"celsius": 1000, "log10_per_second": {"r²SCAN+rVV10": 3.9, "HSE06-D3(BJ)": 4.5, "rev-vdW-DF2": 4.3, "RPBE": 2.4}, "spread_in_decades": 0.6}]}, {"of": "From the path's start over the saddle. The molecule can desorb instead, so this doesn't rank gases by how readily they react.", "rates": [{"celsius": 400, "log10_per_second": {"r²SCAN+rVV10": null, "HSE06-D3(BJ)": 11.0, "rev-vdW-DF2": null, "RPBE": null}}, {"celsius": 600, "log10_per_second": {"r²SCAN+rVV10": null, "HSE06-D3(BJ)": 11.1, "rev-vdW-DF2": null, "RPBE": null}}]}, {"of": "Backwards from the path's end over the saddle.", "rates": [{"celsius": 400, "log10_per_second": {"r²SCAN+rVV10": -3.3, "HSE06-D3(BJ)": -3.4, "rev-vdW-DF2": -2.4, "RPBE": -2.4}, "spread_in_decades": 1.0}, {"celsius": 600, "log10_per_second": {"r²SCAN+rVV10": 0.6, "HSE06-D3(BJ)": 0.5, "rev-vdW-DF2": 1.3, "RPBE": 1.3}, "spread_in_decades": 0.8}, {"celsius": 800, "log10_per_second": {"r²SCAN+rVV10": 3.1, "HSE06-D3(BJ)": 3.0, "rev-vdW-DF2": 3.6, "RPBE": 3.6}, "spread_in_decades": 0.6}, {"celsius": 1000, "log10_per_second": {"r²SCAN+rVV10": 4.7, "HSE06-D3(BJ)": 4.7, "rev-vdW-DF2": 5.2, "RPBE": 5.2}, "spread_in_decades": 0.5}]}]}, "notes": ["In the potential, 10 of the 10 paths that were found reached the product with no saddle."], "states": {"about": "All of these are r²SCAN+rVV10's, unless a key names another method. An atom's number is its place in the cell, and a bonded neighbour is any atom within about 1.3 times the sum of the covalent radii, which at a saddle can be a mere contact. Energies count from the surface before the step, with any arriving gas far away. An imaginary wavenumber is from DFT's curvature along a direction that the optimiser's model gave, so its size is a lower limit. Stiff vibrations are the harmonic ones above 1300 cm⁻¹, of the atoms around the reacting bonds alone. Bader's charges are left out where their basins were doubtful, and on a slab with covalent bonds between like atoms, where their signs can mislead. Löwdin's are on another scale, and are too positive by the electrons that their orbitals miss, as their mean shows. Atoms' moments are Hirshfeld's. A slab's gap and edges are those of the whole thin slab at its k-points, surface states and underside included, so they aren't the material's own. Those points omit Γ, so they can overstate even the slab's gap, and serve only to compare states. Where a molecule has no bound empty level, its LUMO is a state of its box. The dipole is the whole cell's, and is positive where its positive end is on top.", "in_order": [{"state": "the surface before the step", "is": "a minimum", "stiff_vibrations_per_cm": [2148, 2149, 2152, 2157], "bonded_neighbours_Å": {"Si5": "Si2 2.33, Si17 2.33, Si3 2.33", "Si8": "Si11 2.33, Si20 2.33, Si10 2.33"}, "loewdin_charges_e": {"Si5": 0.02, "Si8": 0.02, "mean of all atoms": 0.04}, "moments_muB": {"cell": 0.0, "Si8": 0.57, "Si5": -0.57}, "gap_eV": {"r²SCAN+rVV10": 1.21, "HSE06-D3(BJ)": 1.55}, "band_edges_from_the_vacuum_eV": {"r²SCAN+rVV10": {"highest_filled": -5.09, "lowest_empty": -3.88}, "HSE06-D3(BJ)": {"highest_filled": -5.27, "lowest_empty": -3.73}}, "dipole_e_Å": -0.02}, {"state": "the arriving gas", "is": "a molecule of SiH₄", "lengths_Å": {"Si83–H84": 1.48}, "stiff_vibrations_per_cm": [2237, 2242, 2243, 2244], "bonded_neighbours_Å": {"Si83": "H86 1.48, H85 1.48, H84 1.48, H87 1.48", "H84": "Si83 1.48"}, "loewdin_charges_e": {"Si83": 0.56, "H84": -0.08, "mean of all atoms": 0.05}, "homo_lumo_gap_eV": {"r²SCAN+rVV10": 8.81, "HSE06-D3(BJ)": 9.0}}, {"state": "the path's start", "is": "a minimum", "energy_eV": -0.18, "lengths_Å": {"Si83–Si8": 3.65, "H84–Si5": 3.55, "Si83–H84": 1.48}, "stiff_vibrations_per_cm": [2145, 2148, 2151, 2156, 2216, 2223, 2226, 2227], "bonded_neighbours_Å": {"Si5": "Si2 2.33, Si17 2.33, Si3 2.33", "Si8": "Si20 2.32, Si11 2.33, Si10 2.33", "Si83": "H84 1.48, H85 1.48, H86 1.48, H87 1.48", "H84": "Si83 1.48"}, "loewdin_charges_e": {"Si5": 0.02, "Si8": 0.02, "Si83": 0.53, "H84": -0.09, "mean of all atoms": 0.04}, "moments_muB": {"cell": 0.0, "Si5": -0.56, "Si8": 0.53}, "gap_eV": {"r²SCAN+rVV10": 1.18, "HSE06-D3(BJ)": 1.52}, "dipole_e_Å": -0.02}, {"state": "the saddle", "is": "a saddle", "energy_eV": -0.02, "lengths_Å": {"Si83–Si8": 2.98, "H84–Si5": 2.18, "Si83–H84": 1.57}, "angles_deg": {"H84–Si83–Si8": 69, "Si83–H84–Si5": 154}, "imaginary_wavenumber_per_cm": 398, "stiff_vibrations_per_cm": [1525, 2144, 2146, 2147, 2150, 2154, 2197, 2217], "bonded_neighbours_Å": {"Si5": "Si17 2.33, Si2 2.33, Si3 2.34", "Si8": "Si20 2.33, Si11 2.33, Si10 2.34", "Si83": "H85 1.48, H86 1.48, H87 1.49, H84 1.57", "H84": "Si83 1.57"}, "loewdin_charges_e": {"Si5": 0.04, "Si8": 0.02, "Si83": 0.48, "H84": -0.09, "mean of all atoms": 0.04}, "moments_muB": {"cell": 0.0, "Si5": -0.39, "Si8": 0.37}, "gap_eV": {"r²SCAN+rVV10": 0.93, "HSE06-D3(BJ)": 1.2}, "dipole_e_Å": -0.04}, {"state": "the path's end", "is": "a minimum", "energy_eV": -2.36, "lengths_Å": {"Si83–Si8": 2.36, "H84–Si5": 1.49, "Si83–H84": 3.12}, "stiff_vibrations_per_cm": [2142, 2145, 2148, 2152, 2159, 2194, 2202, 2243], "bonded_neighbours_Å": {"Si5": "H84 1.49, Si3 2.34, Si2 2.35, Si17 2.35", "Si8": "Si11 2.35, Si10 2.35, Si20 2.36, Si83 2.36", "Si83": "H87 1.48, H85 1.49, H86 1.49, Si8 2.36", "H84": "Si5 1.49"}, "loewdin_charges_e": {"Si5": 0.14, "Si8": -0.01, "Si83": 0.41, "H84": -0.06, "mean of all atoms": 0.04}, "gap_eV": {"r²SCAN+rVV10": 2.05, "HSE06-D3(BJ)": 2.49}, "dipole_e_Å": -0.01}]}, "structures": {"about": "Positions in Å of the reacting groups and the atoms that hold them, with the vacuum along +z. The slab is periodic in its plane, so two bonded atoms may be printed a cell apart. The minima and saddles are r²SCAN+rVV10's.", "the path's start": "Si2 3.84 1.38 14.90; Si3 7.69 1.37 14.88; Si5 5.77 2.68 14.82; Si8 3.85 6.83 14.81; Si10 1.92 8.13 14.89; Si11 5.77 8.14 14.89; Si17 5.77 4.08 12.96; Si20 3.84 5.42 12.96; Si83 3.84 5.69 18.27; H84 4.26 4.51 17.47; H85 4.80 6.80 18.07; H86 2.48 6.12 17.86; H87 3.82 5.32 19.71", "the saddle": "Si2 3.84 1.38 14.88; Si3 7.67 1.41 14.90; Si5 5.74 2.73 14.84; Si8 3.87 6.79 14.85; Si10 1.94 8.11 14.90; Si11 5.77 8.14 14.88; Si17 5.76 4.08 12.95; Si20 3.84 5.44 12.96; Si83 4.43 5.13 17.26; H84 4.93 4.41 15.95; H85 5.27 6.29 17.64; H86 2.99 5.41 17.45; H87 4.75 4.03 18.21", "the path's end": "Si2 3.84 1.38 14.89; Si3 7.70 1.35 14.87; Si5 5.79 2.70 14.87; Si8 3.85 6.80 14.91; Si10 1.93 8.15 14.87; Si11 5.76 8.16 14.86; Si17 5.77 4.07 12.97; Si20 3.85 5.42 13.00; Si83 3.91 5.84 17.06; H84 5.84 3.58 16.08; H85 5.21 6.20 17.69; H86 2.82 6.44 17.87; H87 3.77 4.36 17.12"}, "notes_on_the_results": {"doubts": ["One of the potential's lowest adsorbed complexes reacted as DFT relaxed it, by this step or another, so there may be a way with no barrier, or a deeper well before the saddle."]}, "run_times": ["relaxations with the learned potential PET-MAD and D3(BJ) (82 atoms): 25 s on 8 vCPUs (AMD EPYC).", "r²SCAN+rVV10 relaxation in our DFT code, with the learned potential PET-MAD choosing the steps, 6 runs (82 to 87 atoms): 34 to 304 s each on 16 vCPUs (AMD EPYC).", "r²SCAN+rVV10 single point in our DFT code, with a search for lower electronic states, 9 runs (82 to 87 atoms): 75 to 260 s each on 16 vCPUs (AMD EPYC).", "search for the step's paths with the learned potential PET-MAD and D3(BJ) (87 atoms): 340 s on 16 vCPUs (AMD EPYC).", "r²SCAN+rVV10 relaxation of a molecule in our DFT code, with the learned potential PET-MAD choosing the steps (5 atoms): 19 s on 8 vCPUs (AMD EPYC).", "r²SCAN+rVV10 single point of a molecule in our DFT code, with a search for lower electronic states (5 atoms): 20 s on 8 vCPUs (AMD EPYC).", "r²SCAN+rVV10 search for saddles and their ends in our DFT code, with the learned potential PET-MAD choosing the steps (87 atoms): 1,372 s on 16 vCPUs (AMD EPYC).", "rev-vdW-DF2 single point of a molecule in our DFT code, with a search for lower electronic states (5 atoms): 10 s on 8 vCPUs (AMD EPYC).", "RPBE single point of a molecule in our DFT code, with a search for lower electronic states (5 atoms): 6 s on 8 vCPUs (AMD EPYC).", "HSE06-D3(BJ) single point of a molecule in our DFT code, with a search for lower electronic states (5 atoms): 15 s on 8 vCPUs (AMD EPYC).", "rev-vdW-DF2 single point in our DFT code, with a search for lower electronic states (82 atoms): 86 s on 16 vCPUs (AMD EPYC).", "RPBE single point in our DFT code, with a search for lower electronic states (82 atoms): 83 s on 16 vCPUs (AMD EPYC).", "HSE06-D3(BJ) single point in our DFT code, with a search for lower electronic states (82 atoms): 20 s on one H200.", "rev-vdW-DF2 single points on 3 structures in our DFT code, with a search for lower electronic states (87 atoms): 374 s on 16 vCPUs (AMD EPYC).", "RPBE single points on 3 structures in our DFT code, with a search for lower electronic states (87 atoms): 234 s on 16 vCPUs (AMD EPYC).", "HSE06-D3(BJ) single points on 3 structures in our DFT code, with a search for lower electronic states (87 atoms): 70 s on one H200.", "r²SCAN+rVV10 force constants by finite differences in our DFT code, 4 runs (82 to 87 atoms): 686 to 2,991 s each on 16 vCPUs (AMD EPYC, Intel Xeon).", "r²SCAN+rVV10 force constants by finite differences in our DFT code (5 atoms): 48 s on 8 vCPUs (AMD EPYC)."]}